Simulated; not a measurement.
{"formula": "BaBiO(BO3)", "space_group": "Pnma", "property": "vacancy", "of": {"defect": "O vacancy", "site": ["O", "4c", 0.4241, 0.25, 0.5839], "charge": 0}, "method": {"name": "r²SCAN supercell, relaxed in a fixed cell", "program": "dft", "known_error": "In 25 pure metals the vacancy's energy was 0.3 eV from the measured one on average and up to 1.1 eV off, and O's in twelve oxides 0.8 eV and up to 1.9; no alloy or metallic compound was checked, and of magnetic compounds only two oxides, whose O vacancies were 0.3 and 0.9 eV too high."}, "notes": ["It is in a supercell of 84 atoms that repeats every 10.1 Å.", "In the compound the chemical potential of O is at most its element's, and wherever it is lower, the vacancy costs less by as much.", "Only the neutral defect was calculated, though in a crystal with a gap a charged one may cost less.", "An element's sites are numbered in the order in which the structure lists them.", "The values leave out spin–orbit coupling.", "The remaining notes are on the crystal's structure and ground state.", "With spin–orbit coupling a gap in r²SCAN is usually too narrow, so it needn't be nearer the real one than the gap without."], "values": {"formation_energy_with_its_atom_put_in_its_element_eV": 3.39, "the_same_with_no_atom_moved_eV": 3.7, "element_as": "O₂ molecules", "change_of_net_moment_muB": 0.0}, "structure": {"cell": {"a": 8.648, "b": 5.15, "c": 9.715}, "sites": [["Ba", "4c", 0.0069, 0.25, 0.184], ["Bi", "4c", 0.1936, 0.25, 0.562], ["B", "4c", 0.2987, 0.25, 0.9429], ["O", "4c", 0.311, 0.25, 0.0853], ["O", "4c", 0.4241, 0.25, 0.5839], ["O", "8d", 0.2066, 0.5141, 0.3771]], "relaxed_in": "r²SCAN", "starting_structure": "a calculated one from the Materials Project"}, "ground_state": {"method": "r²SCAN", "program": "dft", "energy_above_hull_meV_per_atom": 0, "magnetic_order": "none"}, "notes_on_the_results": {"notes": ["Of the sites that DFT relaxed, the cheapest is O2.", "Relaxing moves the nearest atom, Bi, by 0.21 Å inwards.", "The crystal's gap in r²SCAN is 4.16 eV, and the vacancy leaves 2.0 electrons in it, about 2.1 eV above the valence band.", "A learned potential (PET-OMat) gave DFT its first guess, and found no other low minimum by pushing the atoms around this vacancy. Further sites were relaxed only with that potential, which puts O1 and O3 higher, though it can misrank them.", "The remaining notes are on the crystal's structure and ground state.", "Without spin–orbit coupling, a wide gap in r²SCAN of an oxide of Bi is typically within about 10% of the measured edge of absorption."]}, "run_times": {"this_property": ["The learned potential PET-OMat, relaxations of a supercell with a vacancy (83 atoms, 3 defect positions): 2.9 min on 16 vCPUs (AMD EPYC).", "r²SCAN relaxation in a fixed cell, 2 runs (6 k-points): 44 s (83 atoms, 7 steps) and 47 s (84 atoms, 6 steps) on 16 vCPUs (AMD EPYC).", "r²SCAN single point, 5 runs: from 14 s (28 atoms, 36 k-points) to 37 s (83 atoms, 6 k-points, spin-polarised) on 16 vCPUs (AMD EPYC), summing to 2.2 min.", "r²SCAN single point (28 atoms, 18 k-points): 30 s on 4 vCPUs (AMD EPYC).", "Together these used 1.8 vCPU-hours.", "Its runs, timed or not, include those on the perfect crystal, but not any shared ones behind its element's energy."]}}